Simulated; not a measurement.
{"formula": "LaSc(PO4)2", "space_group": "P-3m1", "property": "electric field gradients and quadrupole couplings", "method": {"name": "r²SCAN", "program": "dft", "known_error": "In our tests on 74 crystals, 83 quadrupole couplings of various elements lay typically 10% from the measured ones, and within 25% four times in five, though small ones can be far off."}, "notes": ["The gradients are for atoms at rest. Vzz is the tensor's principal value of largest size. A coupling is the size of eQVzz/h, for the isotope's tabulated quadrupole moment Q (Stone, IAEA, INDC(NDS)-0833, 2021). A site's number counts its element's sites in the structure's order.", "The remaining notes are on the crystal's structure and ground state.", "The gap in r²SCAN is typically 20 to 30% too narrow, by our tests."], "structure": {"cell": {"a": 5.171, "c": 6.928}, "sites": [["La", "1a", 0, 0, 0], ["Sc", "1b", 0, 0, 0.5], ["P", "2d", "1/3", "2/3", 0.2259], ["O", "2d", "1/3", "2/3", 0.0059], ["O", "6i", 0.1715, 0.8285, 0.2994]], "relaxed_in": "r²SCAN", "starting_structure": "a calculated one from the Alexandria database"}, "values": {"sites": {"La": {"Vzz_1e21_V_per_m2": -19.7, "asymmetry": 0.0, "isotope": "139La", "quadrupole_coupling_size_MHz": 98.2, "highest_NQR_line_MHz": 21.0}, "Sc": {"Vzz_1e21_V_per_m2": -3.09, "asymmetry": 0.0, "Vzz_axis": "along c", "isotope": "45Sc", "quadrupole_coupling_size_MHz": 16.4, "highest_NQR_line_MHz": 3.52}, "P": {"Vzz_1e21_V_per_m2": -1.77, "asymmetry": 0.0}, "O1": {"Vzz_1e21_V_per_m2": 6.61, "asymmetry": 0.0, "isotope": "17O", "quadrupole_coupling_size_MHz": 4.09, "highest_NQR_line_MHz": 1.23}, "O2": {"Vzz_1e21_V_per_m2": 8.36, "asymmetry": 0.42, "isotope": "17O", "quadrupole_coupling_size_MHz": 5.17, "highest_NQR_line_MHz": 1.5}}}, "ground_state": {"method": "r²SCAN", "program": "dft", "energy_above_hull_meV_per_atom": 62, "magnetic_order": "none"}, "run_times": {"this_property": ["r²SCAN single point with electric field gradients (12 atoms, 288 k-points): 10 s on 4 vCPUs (AMD EPYC)."]}}